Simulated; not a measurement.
{"formula": "Sc4SbS2", "space_group": "Cmcm", "property": "Mössbauer parameters", "of": {"nucleus": "121Sb"}, "method": {"name": "r²SCAN", "program": "dft", "known_error": "In our tests its isomer shifts missed 16 measured ones by 0.5 mm/s on average, and its quadrupole couplings missed 83 measured ones of various elements, three of them Sb's, by 10% in the median."}, "notes": ["The parameters are for atoms at rest. Velocities are for the γ ray of 37.13 keV. The coupling is eQVzz, for the ground level's tabulated quadrupole moment Q of −543 mb (Stone, IAEA, INDC(NDS)-0833, 2021).", "The isomer shift is against InSb, from the density at the nucleus by a straight line that is fitted to the measured shifts of 16 sites. In our tests that line put InSb itself at +0.47 mm/s, and not at zero. How well it ranks similar crystals hasn't been tested.", "Spin–orbit coupling is left out, which can move the gradients at and beside Sb. In our tests it moved some heavy elements' by next to nothing, and Bi's in Bi₂Se₃ by over half."], "values": {"sites": {"Sb": {"isomer_shift_mm_per_s": 1.7, "quadrupole_coupling_mm_per_s": 5.04, "Vzz_1e21_V_per_m2": -11.5, "asymmetry": 0.76, "Vzz_axis": "along a"}}}, "structure": {"cell": {"a": 3.814, "b": 12.123, "c": 12.359}, "sites": [["Sc", "4a", 0, 0, 0], ["Sc", "4c", 0, 0.4298, 0.25], ["Sc", "8f", 0, 0.2629, 0.6164], ["Sb", "4c", 0, 0.1079, 0.25], ["S", "8f", 0, 0.367, 0.0582]], "relaxed_in": "r²SCAN", "starting_structure": "a calculated one from the Open Quantum Materials Database"}, "ground_state": {"method": "r²SCAN", "program": "dft", "energy_above_hull_meV_per_atom": 16, "magnetic_order": "none"}, "notes_on_the_results": {"notes": ["By Löwdin's projections, Sb's valence shell holds 1.57 s and 4.09 p electrons, of which the p orbital along the axis of Vzz holds 1.38 electrons, and the two across it 1.36 each on average. These counts move charge from anions to cations, so they compare only between sites with like neighbours, and to about 0.03 electron. In our tests an imbalance of under 0.2 electron followed the gradient poorly. In a few test crystals an s electron was worth about −19 mm/s of shift, and a p electron +1."]}, "run_times": {"this_property": ["r²SCAN single point with electric field gradients, 2 runs (14 atoms): 8 s (324 k-points) and 15 s (648 k-points) on 16 vCPUs (AMD EPYC).", "r²SCAN single point (14 atoms, 324 k-points): 12 s on 16 vCPUs (AMD EPYC).", "Together these used 9.3 vCPU-minutes."]}}